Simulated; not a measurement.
{"material": "amorphous SiO₂/largely crystalline HfO₂ with an oxide layer of 50% Rb and 50% Ta", "family": "dipole layers between amorphous silica and largely crystalline hafnia", "design": {"dopant": "Rb", "codopant": "Ta", "share": 50}, "added_cations_1e14_per_cm2": {"Rb": 3.63, "Ta": 3.63}, "method": "Learned potentials made this structure. NEP89 quenched the two films, and PET-MAD relaxed them, and then, with every mass set to 25 u, melted the middle of the stack at 5000 K, held it at 3200 K for 4.5 ps, cooled it to 1400 K in 9 ps and then to 100 K, and relaxed it. r²SCAN at 500 eV (PAW, Γ point, dipole correction) then relaxed it for up to 12 steps, towards 0.12 eV/Å. Atoms tagged 0 stayed where the potentials put them, and those tagged 2 moved as one body. The undoped stacks' and crystalline oxides' values were calculated beforehand in the DFT code, with the same PAW files. A threshold shift is the vacuum step of a blank, which is the same stack with a layer of HfO₂, less this stack's.", "check_against_measurements": "This method missed its check: for six elements, differences between mean shifts were 0.32 V off, where 0.25 was allowed and predicting no change gives 0.44. That supports a large change's direction, and not its size. The other quantities are unchecked. No measured shift was compared for Rb.", "limits": "There is no silicon channel, gate metal or fixed charge, and the layer was put at the interface by hand. The potentials have no explicit long-range electrostatics. PET-MAD's energies favour large dipoles more than r²SCAN's do, so it probably exaggerates differences between layers. The slab's free faces can set its gap. The melt's height is fixed by an assumed volume for each oxide, which the added thickness mostly repeats.", "note": "This is one small glass. Its step scatters from glass to glass by 0.6 to 1.2 V, depending on the layer, so only the mean of many is a prediction. A state's shares are as the DFT code divides it among the atoms, and another division would give other shares.", "zero_of_the_shifts": "The blank only adds HfO₂ to HfO₂, which should shift nothing, yet its vacuum step lies 0.26 ± 0.05 V from that of the stack with no layer, for an unknown cause. So the zero of these shifts is unsure by about that much, and those from the blank were mostly more negative than the measured ones.", "threshold_shift_of_all_cells_V": {"mean": -1.18, "standard_error": 0.084, "cells": 128, "mean_from_the_stack_with_no_layer": -0.916}, "r2SCAN": {"vacuum_step_hafnia_less_silica_eV": 1.261, "slab_gap_eV": 2.992, "highest_filled_state_shares": {"Si": 0.0, "O": 0.95, "Hf": 0.05, "Rb": 0.0, "Ta": 0.0}, "lowest_empty_state_shares": {"Si": 0.26, "O": 0.7, "Hf": 0.0, "Rb": 0.04, "Ta": 0.0}, "threshold_shift_V": -2.862, "largest_force_left_eV_per_angstrom": 0.119, "dopants": {"Rb": {"effective_coordination_number": 4.66, "oxygen_bond_angstrom": 2.867, "share_of_its_oxygens_on_Si": 0.32, "share_of_its_oxygens_on_Hf": 0.47}, "Ta": {"effective_coordination_number": 4.62, "oxygen_bond_angstrom": 1.919, "share_of_its_oxygens_on_Si": 0.12, "share_of_its_oxygens_on_Hf": 0.5}}, "Si_O_Si_bridges": 47, "oxygens_on_one_Si": 2, "O_O_bonds": 0}, "structure_from_the_learned_potentials": {"cell_angstrom": [10.5, 10.5, 30.0], "elements": "Si Si Si Si O Si O O O O O O O O Si O Si O O O O Si Si O Si O Si Si O Si O Si O O Si O O Si Si O Si O O O Si O Si O O O O O O O O Si O O O Si O O O O O O Si O O O Si O O O O Hf Hf Hf O O Hf O Hf O Hf O O Hf O O Hf Hf O O Hf Hf O O Hf Hf O O O O Hf O O Hf O Hf O O Hf O O O O O O O Hf O O O O Hf Hf O O O O O Hf Hf O O O O O O O O Hf Hf O Rb Ta Rb O O O O O Ta O Ta Ta O O Rb Rb O O O", "tags": "10110101010010101001100110010000001010010001110011011111001011010101111012222222211112211112212111111122111221212121221211121121221112221212222211111111111111111111", "positions_angstrom": [[5.524, 9.964, 13.149], [0.029, 0.477, 6.466], [4.378, 1.173, 11.154], [1.453, 1.043, 10.139], [0.359, 4.674, 5.826], [9.393, 2.497, 11.249], [9.82, 3.483, 7.848], [8.693, 1.2, 11.966], [0.684, 6.24, 8.036], [6.913, 9.679, 12.252], [0.181, 1.954, 5.814], [3.672, 9.9, 8.118], [10.339, 7.592, 10.251], [10.15, 7.222, 5.837], [4.475, 3.885, 9.785], [7.643, 7.976, 5.915], [10.313, 6.189, 9.384], [6.54, 6.491, 7.713], [8.519, 3.264, 5.546], [4.978, 10.471, 10.234], [1.516, 8.224, 12.398], [5.299, 6.483, 8.725], [2.772, 0.63, 7.516], [3.985, 4.189, 13.423], [8.347, 10.115, 11.644], [7.267, 3.893, 7.768], [9.726, 9.904, 8.986], [3.098, 4.888, 12.31], [4.418, 3.445, 8.217], [9.18, 8.419, 6.342], [9.658, 9.838, 5.666], [4.358, 3.107, 6.646], [4.987, 6.878, 5.634], [2.139, 1.494, 8.744], [0.145, 5.0, 12.039], [1.559, 10.446, 6.674], [4.289, 8.878, 12.812], [0.732, 6.16, 6.406], [6.57, 6.749, 6.125], [5.291, 7.99, 9.329], [3.713, 6.039, 6.297], [9.44, 8.628, 7.961], [3.912, 6.239, 7.901], [5.017, 2.568, 10.592], [4.258, 9.231, 9.484], [3.475, 6.496, 12.183], [8.556, 4.02, 8.723], [9.779, 0.637, 7.91], [4.946, 0.913, 12.644], [10.015, 6.448, 12.533], [2.232, 6.563, 5.904], [0.356, 2.087, 10.702], [5.437, 5.246, 9.805], [9.496, 9.103, 12.292], [8.433, 3.107, 10.07], [0.001, 7.886, 11.863], [7.074, 5.351, 5.475], [8.817, 5.601, 9.046], [9.591, 3.77, 12.274], [9.993, 3.36, 6.237], [0.434, 5.117, 10.442], [2.733, 1.03, 11.16], [3.708, 4.437, 5.949], [0.619, 10.142, 9.868], [3.584, 1.677, 6.558], [1.539, 4.769, 12.776], [7.146, 3.866, 6.143], [3.23, 4.316, 10.753], [3.11, 8.594, 10.447], [8.48, 9.967, 10.029], [3.121, 8.064, 11.985], [5.812, 2.971, 5.913], [0.333, 3.895, 17.17], [0.695, 6.665, 24.472], [7.698, 6.665, 24.465], [4.198, 0.046, 22.995], [5.947, 2.711, 24.095], [7.698, 0.048, 22.997], [5.948, 4.181, 22.703], [9.45, 6.71, 22.51], [9.447, 2.71, 24.102], [4.492, 9.597, 17.043], [4.184, 9.485, 19.125], [7.898, 4.454, 17.038], [0.736, 9.621, 19.115], [5.949, 6.709, 22.51], [9.448, 4.181, 22.711], [4.263, 4.343, 18.983], [0.753, 5.595, 20.873], [5.929, 5.642, 18.888], [7.798, 9.442, 19.059], [7.698, 5.296, 22.992], [7.694, 3.858, 24.523], [0.653, 0.317, 20.847], [0.698, 5.298, 22.998], [7.603, 4.344, 19.213], [4.34, 0.313, 20.836], [7.634, 5.572, 20.871], [0.723, 4.345, 19.119], [2.411, 1.712, 20.376], [4.193, 5.538, 20.782], [2.294, 2.85, 18.446], [2.444, 1.462, 22.513], [2.446, 9.434, 22.711], [9.347, 1.618, 20.407], [0.615, 2.826, 20.446], [4.082, 2.856, 20.432], [0.696, 0.048, 22.998], [5.949, 1.458, 22.512], [5.946, 6.983, 20.428], [2.444, 6.712, 22.514], [2.438, 8.282, 18.712], [4.198, 5.297, 22.994], [9.552, 8.282, 18.712], [4.199, 6.663, 24.468], [5.964, 8.376, 18.966], [9.447, 9.433, 22.706], [4.198, 3.856, 24.521], [7.633, 0.292, 20.782], [5.948, 9.43, 22.706], [5.924, 1.71, 20.337], [5.948, 3.138, 18.836], [1.05, 0.454, 17.113], [0.697, 1.416, 24.473], [10.194, 2.222, 15.564], [9.519, 6.972, 20.373], [2.447, 2.71, 24.098], [9.451, 0.253, 18.936], [7.696, 9.107, 24.523], [0.694, 9.108, 24.524], [0.738, 8.135, 20.599], [7.671, 2.852, 20.688], [2.442, 6.951, 20.366], [2.446, 7.96, 24.099], [4.198, 9.105, 24.522], [0.698, 3.858, 24.525], [7.632, 1.525, 16.497], [7.698, 1.415, 24.472], [7.794, 8.054, 20.595], [4.197, 1.414, 24.467], [2.448, 4.183, 22.709], [9.447, 1.461, 22.516], [5.948, 7.959, 24.095], [9.446, 7.959, 24.096], [9.465, 5.429, 19.053], [9.516, 10.085, 15.372], [1.375, 2.236, 16.676], [2.475, 6.866, 16.349], [9.079, 2.794, 18.668], [6.198, 4.06, 14.844], [2.528, 0.237, 19.112], [4.221, 4.546, 16.832], [2.617, 2.598, 15.388], [4.579, 3.465, 15.34], [5.056, 1.787, 16.042], [8.835, 2.888, 16.782], [5.972, 0.157, 16.602], [2.408, 5.498, 18.867], [5.967, 0.45, 18.675], [6.763, 4.894, 12.467], [6.508, 6.744, 16.428], [5.956, 9.967, 14.675], [7.41, 9.445, 17.01], [4.142, 8.073, 20.647]]}, "structure_after_r2SCAN": {"cell_angstrom": [10.5, 10.5, 30.0], "elements": "Si Si Si Si O Si O O O O O O O O Si O Si O O O O Si Si O Si O Si Si O Si O Si O O Si O O Si Si O Si O O O Si O Si O O O O O O O O Si O O O Si O O O O O O Si O O O Si O O O O Hf Hf Hf O O Hf O Hf O Hf O O Hf O O Hf Hf O O Hf Hf O O Hf Hf O O O O Hf O O Hf O Hf O O Hf O O O O O O O Hf O O O O Hf Hf O O O O O Hf Hf O O O O O O O O Hf Hf O Rb Ta Rb O O O O O Ta O Ta Ta O O Rb Rb O O O", "tags": "10110101010010101001100110010000001010010001110011011111001011010101111012222222211112211112212111111122111221212121221211121121221112221212222211111111111111111111", "positions_angstrom": [[5.522, 9.931, 13.033], [0.029, 0.477, 6.466], [4.35, 1.192, 11.157], [1.437, 1.056, 10.143], [0.359, 4.674, 5.826], [9.372, 2.496, 11.256], [9.82, 3.483, 7.848], [8.679, 1.182, 11.928], [0.684, 6.24, 8.036], [6.842, 9.66, 12.04], [0.181, 1.954, 5.814], [3.672, 9.9, 8.118], [10.326, 7.591, 10.229], [10.15, 7.222, 5.837], [4.465, 3.893, 9.774], [7.643, 7.976, 5.915], [10.315, 6.182, 9.388], [6.54, 6.491, 7.713], [8.519, 3.264, 5.546], [4.94, 10.497, 10.214], [1.475, 8.276, 12.36], [5.299, 6.483, 8.725], [2.772, 0.63, 7.516], [4.116, 4.25, 13.167], [8.308, 10.114, 11.585], [7.267, 3.893, 7.768], [9.726, 9.904, 8.986], [3.096, 4.914, 12.178], [4.418, 3.445, 8.217], [9.18, 8.419, 6.342], [9.658, 9.838, 5.666], [4.358, 3.107, 6.646], [4.987, 6.878, 5.634], [2.139, 1.494, 8.744], [0.151, 4.984, 12.037], [1.559, 10.446, 6.674], [4.262, 8.879, 12.695], [0.732, 6.16, 6.406], [6.57, 6.749, 6.125], [5.276, 7.994, 9.324], [3.713, 6.039, 6.297], [9.44, 8.628, 7.961], [3.912, 6.239, 7.901], [4.976, 2.581, 10.584], [4.246, 9.242, 9.484], [3.394, 6.527, 12.031], [8.556, 4.02, 8.723], [9.779, 0.637, 7.91], [4.933, 0.91, 12.628], [10.032, 6.442, 12.521], [2.232, 6.563, 5.904], [0.331, 2.101, 10.673], [5.45, 5.244, 9.791], [9.427, 9.073, 12.238], [8.424, 3.111, 10.062], [-0.026, 7.888, 11.844], [7.074, 5.351, 5.475], [8.817, 5.601, 9.046], [9.586, 3.77, 12.27], [9.993, 3.36, 6.237], [0.423, 5.107, 10.434], [2.706, 1.043, 11.164], [3.708, 4.437, 5.949], [0.612, 10.148, 9.862], [3.584, 1.677, 6.558], [1.565, 4.748, 12.732], [7.146, 3.866, 6.143], [3.158, 4.352, 10.614], [3.043, 8.625, 10.375], [8.462, 9.978, 9.972], [3.064, 8.097, 11.914], [5.812, 2.971, 5.913], [0.513, 3.908, 16.734], [0.825, 6.547, 24.097], [7.829, 6.547, 24.09], [4.328, -0.072, 22.619], [6.077, 2.593, 23.72], [7.828, -0.07, 22.621], [6.078, 4.063, 22.327], [9.58, 6.592, 22.134], [9.577, 2.592, 23.726], [4.626, 9.559, 16.744], [4.263, 9.347, 18.771], [8.035, 4.392, 16.649], [0.854, 9.435, 18.831], [6.079, 6.591, 22.134], [9.578, 4.064, 22.336], [4.417, 4.244, 18.64], [0.874, 5.456, 20.483], [6.076, 5.546, 18.52], [7.939, 9.332, 18.74], [7.828, 5.178, 22.617], [7.824, 3.74, 24.147], [0.785, 0.184, 20.49], [0.828, 5.18, 22.622], [7.747, 4.245, 18.831], [4.447, 0.209, 20.434], [7.778, 5.462, 20.484], [0.825, 4.182, 18.764], [2.543, 1.56, 19.998], [4.338, 5.42, 20.407], [2.367, 2.7, 18.042], [2.574, 1.344, 22.137], [2.577, 9.316, 22.336], [9.5, 1.5, 20.032], [0.762, 2.688, 20.114], [4.194, 2.736, 20.032], [0.826, -0.07, 22.623], [6.08, 1.34, 22.137], [6.076, 6.881, 20.069], [2.574, 6.595, 22.139], [2.537, 8.108, 18.339], [4.328, 5.179, 22.618], [9.689, 8.144, 18.362], [4.329, 6.545, 24.093], [6.086, 8.297, 18.636], [9.577, 9.315, 22.331], [4.328, 3.738, 24.145], [7.779, 0.186, 20.416], [6.078, 9.313, 22.33], [6.062, 1.621, 19.993], [6.092, 3.038, 18.479], [1.239, 0.467, 16.591], [0.827, 1.298, 24.098], [10.334, 2.239, 15.108], [9.637, 6.827, 20.018], [2.578, 2.592, 23.723], [9.614, 0.129, 18.561], [7.826, 8.989, 24.147], [0.824, 8.99, 24.148], [0.865, 7.998, 20.276], [7.84, 2.742, 20.277], [2.569, 6.793, 20.006], [2.576, 7.843, 23.724], [4.328, 8.987, 24.147], [0.828, 3.74, 24.15], [7.812, 1.467, 16.175], [7.828, 1.298, 24.096], [7.928, 7.94, 20.242], [4.327, 1.296, 24.092], [2.578, 4.065, 22.334], [9.577, 1.344, 22.14], [6.078, 7.841, 23.72], [9.577, 7.842, 23.72], [9.602, 5.322, 18.668], [9.679, 10.02, 15.176], [1.542, 2.224, 16.223], [2.076, 6.369, 16.07], [9.331, 2.723, 18.275], [6.367, 3.936, 14.444], [2.599, 0.086, 18.717], [4.388, 4.465, 16.483], [2.812, 2.591, 14.932], [4.752, 3.37, 15.016], [5.224, 1.691, 15.696], [9.009, 2.851, 16.39], [6.137, 0.098, 16.374], [2.536, 5.316, 18.525], [6.166, 0.379, 18.351], [6.882, 5.32, 12.377], [6.467, 6.738, 16.123], [6.099, 9.808, 14.48], [7.566, 9.35, 16.693], [4.247, 7.942, 20.28]]}, "run_times": ["melt and quench of 2 cells with the learned potential PET-MAD, 64 runs (164 atoms): 2,657 to 6,683 s each on 4 vCPUs (AMD EPYC, Intel Xeon).", "r²SCAN relaxation, 128 runs (164 atoms): 102 to 1,099 s each on 16 vCPUs (AMD EPYC, Intel Xeon).", "HSE06 single point, 4 runs (164 atoms): 450 to 1,037 s each on 16 vCPUs (AMD EPYC, Intel Xeon)."]}